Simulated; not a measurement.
{"formula": "Hf3O3N2", "space_group": "Cmcm", "property": "self-trapping of a carrier as a small polaron", "of": {"carrier": "hole"}, "method": {"name": "r²SCAN supercell at one k-point, searched from several distortions in PBEsol, with the carrier's self-interaction avoided by taking its energy from an orbital of the distorted, neutral cell and its forces from a run with a twentieth of it, and corrected for the cell's size", "program": "VASP 6.6.1, with our DFT code for the permittivities, and pydefect 0.10.1 for the correction", "known_error": "In 34 cases in oxides and halides, of which only three were free holes, it agreed with measurement on whether a carrier traps itself."}, "notes": ["The values leave out spin–orbit coupling.", "The remaining notes are on the crystal's structure and ground state.", "The gap in r²SCAN is typically 20 to 30% too narrow, by our tests."], "caution": "Some of these results are doubtful; see the notes after them.", "values": {"trapping_energy_eV": null}, "structure": {"cell": {"a": 4.031, "b": 10.51, "c": 10.535}, "sites": [["Hf", "4c", 0, 0.1918, 0.25], ["Hf", "8f", 0, 0.1438, 0.5571], ["O", "4c", 0, 0.7519, 0.25], ["O", "8f", 0, 0.0436, 0.116], ["N", "8f", 0, 0.3008, 0.0789]], "relaxed_in": "r²SCAN", "starting_structure": "a calculated one from the Materials Project"}, "ground_state": {"method": "r²SCAN", "program": "our DFT code", "energy_above_hull_meV_per_atom": 25, "magnetic_order": "none"}, "notes_on_the_results": {"notes": ["The supercell has 80 atoms, and its images lie 10.5 Å apart. In that cell, at one mean-value k-point, away from Γ, VASP relaxed six starting distortions with PBEsol, and then with r²SCAN the two lowest that stayed localised. In r²SCAN, at that k-point, the undistorted cell's highest filled orbital is 58% on N, 22% on Hf and 20% on O, counting only what lies within spheres about the atoms. The hole's level is the energy of the highest filled orbital of the distorted, neutral cell.", "The numbers below aren't settled, and the hole may not be trapped at all, since it is spread over many atoms, and bound only by the correction for the cell's size.", "The hole traps itself, and gains 0.16 eV over a free one at the valence-band top. Its level lies 0.73 eV above that edge, and the distortion costs 0.57 eV of that.", "21% of its orbital is on one N, with 20% on another N nearby. The first N's 4 bonds to Hf, of 2.11 to 2.18 Å, lengthen by between 0.01 and 0.06 Å.", "These energies already include pydefect's correction for the cell's small size, mostly for the ions' polarisation beyond it. It lowers the hole's energy by 0.26 eV and deepens its level by 0.50 eV, but those parts depend on the supercell, and only the totals belong to the crystal. The correction uses a high-frequency permittivity of 4.6 to 5.5 by axis, and a static permittivity of 12 to 22 by axis.", "Other starting structures left the hole on a single N (one with 4 Hf neighbours) but with another distortion, 0.09 eV higher (too little to tell which is truly lower). Starting from a distortion around Hf or O didn't leave the hole there in PBEsol. A lower state may have been missed, since the starting structures covered one of the two sites of O.", "Hopping barrier: about 0.04 eV. At the hop's midpoint the hole is on the verge of spreading out in this small cell, so the atoms couldn't be relaxed fully there. The hop that was calculated, between equivalent sites, moves the centre of the pair 2.02 Å, as one N stays and takes a new partner. Tunnelling is left out. In our tests on holes in halides this method's barriers were on average 0.1 eV below measured ones, and at worst 0.3 below, and their order was no guide to the measured order.", "The remaining notes are on the crystal's structure and ground state.", "The crystal lies 25 meV per atom above another structure of this formula, one from our own calculations in space group Cmc2_1."]}, "run_times": {"this_property": ["Our DFT code, r²SCAN single point (16 atoms, 48 k-points): 7 s on 4 vCPUs (Intel Xeon).", "Our DFT code, r²SCAN DFPT Γ-point phonons, permittivity and Born charges with their ground state (16 atoms, 48 k-points, further k-points of its own for the field's response): 60 s on 16 vCPUs (AMD EPYC).", "pydefect, finite-size charge corrections, 9 runs: 2 to 3 s each on 4 vCPUs (AMD EPYC), summing to 23 s."]}}